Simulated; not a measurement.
{"formula": "Mo2Fe3Ge", "space_group": "R-3m", "property": "relaxed structure and formation energy", "method": {"name": "r²SCAN", "program": "dft", "known_error": "On magnetic metals in our tests, it missed measured formation enthalpies by 0.08 eV per atom and volumes by 2% on average. Its competing phases and elements may have used any of our builds. Put on one zero, their energies agreed within 0.13 meV per atom in nine of ten, but about one magnetic run in fifty ended in another state."}, "notes": ["A learned potential took the relaxation's first steps, and DFT finished it. No distortion of lower symmetry was looked for, except any that an order of spins or orbitals brings, so the crystal may be unstable against one.", "The hull is built from a list of measured and predicted phases of these elements, in the same method. Most of those were relaxed by a learned potential and then loosely by DFT, which in a few left the potential's cell as it was.", "In our tests the cohesive energies of 22 transition metals missed by 0.4 eV per atom on average, and a compound carries its elements' errors in proportion.", "The states at the Fermi level are averaged over about 0.1 eV.", "The formation energy is relative to bcc Mo, ferromagnetic bcc Fe and diamond Ge.", "Our list of phases has no other structure of this formula, so none was compared.", "r²SCAN puts the magnetic metals Cr, Fe and Co too low in energy beside many of their compounds, so one that has been made can seem unstable, most of all where that element is among its competing phases. In our tests, the formation energies of CoSb, Co₂P, Zr₂Co, HfCo₂, FeGe, FeSi and Cr₃Si lay about 0.1 to 0.2 eV per atom above measured ones, but those of Pt's alloys with Cr or Fe (CrPt₃, FePt, FePt₃ and Fe₃Pt) lay about as far below.", "r²SCAN can give a metal moments that are too large, or that the real one lacks, and can choose the wrong order."], "values": {"formation_energy_eV_per_atom": -0.04, "energy_above_hull_meV_per_atom": 57, "cohesive_energy_eV_per_atom": 4.9, "band_gap_eV": 0.0, "states_at_fermi_level_per_eV_per_atom": 0.51, "unenhanced_sommerfeld_coefficient_mJ_per_K2_per_mol_of_atoms": 1.21, "density_g_per_cm3": 9.07, "volume_Å3_per_atom": 13.19, "magnetic_order": "ferromagnetic", "kind_of_order_is_decided_in_this_method": true, "net_moment_μB_per_formula_unit": 7.74, "dimensions_of_bonding": 3, "is_polar": false, "nearest_neighbours_Å": {"Fe–Fe": 2.38, "Fe–Ge": 2.44, "Mo–Ge": 2.8}, "neighbours": {"Mo": "3 Ge at 2.80 Å, 9 Fe (6 at 2.82 and 3 at 2.87 Å) and 4 Mo (3 at 2.93 and 1 at 3.01 Å)", "Fe": "4 Fe at 2.38 Å, 2 Ge at 2.44 Å and 6 Mo (4 at 2.82 and 2 at 2.87 Å) [icosahedron]", "Ge": "6 Fe at 2.44 Å and 6 Mo at 2.80 Å [icosahedron]"}, "lowest_mixture_of_other_formulas": [{"formula": "Fe9Ge", "space_group": "C2/m", "share_of_atoms": 0.556, "formation_energy_eV_per_atom": -0.05, "structure_is_by_analogy": true}, {"formula": "Mo3Ge", "space_group": "Pm-3n", "share_of_atoms": 0.444, "formation_energy_eV_per_atom": -0.155, "structure_is_from": "the Materials Project"}], "energy_above_that_mixture_meV_per_atom": 57}, "structure": {"cell": {"a": 4.767, "c": 12.064}, "sites": [["Mo", "6c", 0, 0, 0.3751], ["Fe", "9d", 0.5, 0, 0.5], ["Ge", "3a", 0, 0, 0]], "relaxed_in": "r²SCAN", "before_relaxation": {"source": "a calculated one from the Alexandria database", "space_group": "R-3m", "cell": {"a": 4.773, "c": 11.866}, "sites": [["Mo", "6c", 0, 0, 0.3767], ["Fe", "9d", 0.5, 0, 0.5], ["Ge", "3a", 0, 0, 0]]}}, "run_times": {"relaxation_and_ground_state": ["The learned potential PET-OMat, first guess at the structure, which DFT may not use (6 atoms): 8 s on 4 vCPUs (AMD EPYC).", "r²SCAN single point, 7 runs: from 6 s (6 atoms, 5×5×5 k-mesh, spin-polarised) to 20 s (6 atoms, 11×11×11 k-mesh, spin-polarised) on 4 vCPUs (AMD EPYC), summing to 96 s.", "r²SCAN single point, 8 runs (spin-polarised): from 12 s (12 atoms, 648 k-points) to 27 s (24 atoms, 324 k-points) on 16 vCPUs (AMD EPYC), summing to 2.0 min.", "r²SCAN relaxation, 4 runs (spin-polarised): from 9 s (6 atoms, 8×8×8 k-mesh, 6 steps) to 21 s (6 atoms, 8×8×8 k-mesh, 8 steps) on 16 vCPUs (AMD EPYC), summing to 61 s.", "r²SCAN single point with band energies (6 atoms, 1,296 k-points, bands at 288 k-points, spin-polarised): 14 s on 16 vCPUs (AMD EPYC).", "Together these used 59 vCPU-minutes."]}}